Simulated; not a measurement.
{"molecule": "InH2(SiMe3)", "what": "The cross section and rate for the ionisation of dihydrido(trimethylsilyl)indium by electrons, with its polarisability, in the gas", "formula": "C3H11InSi", "ligands": {"SiMe3": "trimethylsilyl"}, "about": "Each species is calculated as one molecule in vacuum, in its lowest form found. Molecules are chosen to fill series, and some have never been made.", "series": ["The ions of MH2(SiMe3), in the gas", "The ions of In(SiMe3)X2, in the gas", "The ions of InH2X, in the gas"], "method": {"structure": "The lowest form found of the neutral, a singlet, from starts that the learned potential OrbMol-v2 proposed. It was relaxed in ωB97X-D3(BJ), in PySCF.", "cross_section": "The binary-encounter-Bethe (BEB) model of Kim and Rudd (Phys. Rev. A 50, 3954), a formula with no fitted constant, on the binding and kinetic energies of Hartree–Fock orbitals from PySCF 2.15.1. Those are in def2-TZVP. The level with the largest share (98%) of the orbital that ωB97X-D3(BJ)'s ion lacks is moved to ωB97M-V's vertical ionisation energy, as is any that lies above that, and the others keep Hartree–Fock's energies, which are often too deep. The rates depend strongly on those levels, so they're rougher than the peak. It's the total over all the ions that a collision gives, but leaves out excitation followed by autoionisation. Orbitals of like energies are listed together. Atoms beyond Ne have that basis uncontracted, and SBKJC core potentials, after Huo and Kim (Chem. Phys. Lett. 319, 576). Ionisation from those cores is left out.", "on_G₀W₀'s_levels": "The same sum, on ωB97X-D3(BJ)'s orbitals in that basis, with their binding energies from PySCF's G₀W₀ (density-fitted, by analytic continuation), and with no level moved. Each estimates a band of the photoelectron spectrum, without spin–orbit coupling, though beyond about 20 eV a real band often breaks up into satellites. Levels that DFT puts deeper than 40 eV only keep DFT's energies, and are marked so. A level's make-up is Löwdin's, in the free atoms' orbitals.", "dipole_and_polarisability": "ωB97M-V without its VV10 term, in PySCF, with all electrons in x2c-TZVPPall and diffuse functions. The polarisability is the electronic part alone, from the dipole in small static fields."}, "checks_against_measurements": ["On 13 measured peak cross sections of main-group molecules (etchants, CO2 and halides of Si, Ga, Ge and Sn), BEB on Hartree–Fock's levels is off by a mean of 1.54 Å² (20.6%), and it misses the limits that were set beforehand (20% in values, 50% in their differences, and 85% of those with the right sign). Its mean signed error is -9.8%, and its largest is 3.71 Å². Its differences between related molecules are 38% off, and 10 of the 11 that are clearly not zero have the right sign. On those 13, BEB on G₀W₀'s levels is off by 22.7%, and misses the limits too. On 7 more (alcohols, oxides of nitrogen and C2H2), which are too few to judge, the two are off by 12.5% and 20.6%, or 16.1% and 19.5% with a rough value for SiMe4.", "The rates, and the cross sections away from the peak, aren't checked.", "On 240 measured photoelectron bands up to 20 eV, of 50 small closed-shell molecules with no metal (matched in order), G₀W₀ is off by a mean of 0.24 eV (1.6%) and at most 1.0 eV, which passes the limit of 3% that was set beforehand. On 58 measured first bands of closed shells, many with heavy atoms, G₀W₀ is off by a mean of 0.15 eV (1.3%) and at most 0.5 eV, which passes the limit of 3% that was set beforehand. Radicals' aren't checked.", "On 16 measured polarisabilities (of hydrides, halides, three metallocenes and OsO4), ωB97M-V is off by a mean of 0.31 Å³ (3.6%), which passes the limit of 6% that was set beforehand, as do its trends. It had no case like this one, so this counts as unchecked."], "vertical_ionisation_energy_eV": {"ωB97M-V": 8.6, "PBE0-D3(BJ)": 8.42, "r²SCAN-D4": 8.32, "B2GP-PLYP-D3(BJ)": 8.54, "CCSD(T)": 8.65}, "Hartree–Fock_orbitals_[binding_eV,kinetic_eV,electrons]": [[9.0, 20.9, 2, "moved to the ionisation energy"], [10.5, 18.4, 2], [11.8, 28.0, 4], [14.1, 17.7, 2], [14.6, 26.1, 4], [14.8, 25.7, 2], [15.3, 23.9, 4], [15.7, 21.9, 2], [17.2, 18.7, 2], [25.1, 33.1, 4], [26.3, 30.6, 2], [27.5, 121.1, 10], [97.0, 89.6, 6], [144.3, 59.8, 2], [304.9, 435.9, 6]], "BEB_cross_section_Å²": {"10 eV": 0.346, "12 eV": 1.09, "15 eV": 2.82, "20 eV": 6.85, "30 eV": 12.2, "50 eV": 16.3, "70 eV": 17.0, "100 eV": 16.3, "200 eV": 12.8, "500 eV": 7.51, "1000 eV": 4.57}, "its_peak": {"eV": 70, "Å²": 17.0}, "BEB_rate_coefficient_for_Maxwellian_electrons_m³_per_s": {"kT = 2 eV": {"value": 6e-16, "with_the_methods'_highest_and_lowest_ionisation_energies": [5.8e-16, 6.8e-16]}, "kT = 3 eV": {"value": 4.2e-15, "with_the_methods'_highest_and_lowest_ionisation_energies": [4.2e-15, 4.6e-15]}, "kT = 5 eV": {"value": 2.5e-14, "with_the_methods'_highest_and_lowest_ionisation_energies": [2.5e-14, 2.6e-14]}, "kT = 10 eV": {"value": 1.2e-13, "with_the_methods'_highest_and_lowest_ionisation_energies": [1.2e-13, 1.3e-13]}}, "on_G₀W₀'s_levels": {"G₀W₀_levels_[binding_eV,kinetic_eV,electrons,make-up]": [[8.7, 21.7, 2, "32% Si 3p, 25% In 5p"], [10.1, 19.6, 2, "62% H 1s, 29% In 5p"], [11.0, 28.5, 4, "66% C 2p"], [13.5, 19.7, 2, "40% H 1s, 35% In 5s"], [13.8, 26.5, 6, "59% C 2p, 38% H 1s"], [14.4, 24.2, 4, "59% C 2p, 34% H 1s"], [14.7, 21.5, 2, "50% C 2p, 29% H 1s"], [15.8, 19.0, 2, "42% C 2p, 25% Si 3s"], [22.1, 34.1, 4, "51% C 2s, 37% H 1s"], [23.0, 42.3, 2, "42% C 2s, 28% H 1s"], [23.8, 107.1, 2, "86% In 4d"], [24.1, 119.7, 8, "98% In 4d"], [84.8, 89.9, 6, "100% In 4p", "DFT's"], [128.0, 60.5, 2, "99% In 4s", "DFT's"], [279.0, 435.5, 6, "99% C 1s", "DFT's"]], "BEB_cross_section_Å²": {"10 eV": 0.29, "12 eV": 1.29, "15 eV": 3.43, "20 eV": 7.95, "30 eV": 13.8, "50 eV": 18.2, "70 eV": 18.8, "100 eV": 18.0, "200 eV": 14.0, "500 eV": 8.19, "1000 eV": 4.97}, "its_peak": {"eV": 68, "Å²": 18.8}, "BEB_rate_coefficient_for_Maxwellian_electrons_m³_per_s": {"kT = 2 eV": 6.7e-16, "kT = 3 eV": 4.9e-15, "kT = 5 eV": 2.9e-14, "kT = 10 eV": 1.4e-13}, "agreement": "Its first level, at 8.75 eV, is 2% above ωB97M-V's vertical ionisation energy. Its peak is 11% above that on Hartree–Fock's levels, and its rate at kT = 3 eV is 15% above theirs."}, "in_ωB97M-V": {"dipole_moment_D": 1.62, "mean_polarisability_Å³": 16.3}, "atoms_in_ωB97X-D3(BJ)_Å": "In 0.000 0.000 0.000; H -0.552 -1.537 0.594; H 0.072 1.237 1.217; C 1.631 1.943 -2.656; Si 0.615 0.377 -2.442; C 1.597 -1.085 -3.101; C -0.967 0.540 -3.450; H 2.579 1.886 -2.098; H 1.083 2.827 -2.292; H 1.874 2.107 -3.719; H 2.548 -1.211 -2.559; H 1.029 -2.024 -3.004; H 1.835 -0.940 -4.168; H -0.725 0.690 -4.515; H -1.572 1.399 -3.120; H -1.591 -0.365 -3.371", "run_times": ["ωB97X-D3(BJ) relaxations of a neutral species, with its vibrations, and its single points in four functionals and with spin–orbit coupling, and its ions at that structure, its Hartree–Fock orbitals and its dipole in small fields, in PySCF (16 atoms): 534 s on 8 vCPUs (AMD EPYC).", "ωB97X-D3(BJ) single points of a neutral and its cation, with the neutral's Hartree–Fock orbitals and G0W0 levels, in PySCF (16 atoms): 116 s on 4 vCPUs (AMD EPYC)."]}